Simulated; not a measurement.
{"formula": "CsCdP3O9", "space_group": "Pnma", "property": "point defect", "of": {"defect": "Cl on O's site", "site": ["O", "4c", 0.3553, 0.25, 0.5681]}, "method": {"name": "HSE06 supercell at one k-point, with the atoms held where r²SCAN left them after a search in PBEsol, and corrected for its size", "program": "VASP 6.6.1, with our DFT code for the band gap and the permittivities, and pydefect 0.10.1 for the correction"}, "notes": ["Only the nearest neighbours are listed, so longer bonds may be left out.", "The remaining notes are on the crystal's structure and ground state.", "The gap in r²SCAN is typically 20 to 30% too narrow, by our tests."], "caution": "Some of these results are doubtful; see the notes after them.", "structure": {"cell": {"a": 9.622, "b": 7.533, "c": 12.69}, "sites": [["Cs", "4c", 0.1141, 0.25, 0.0838], ["Cd", "4c", 0.4857, 0.25, 0.7212], ["P", "4c", 0.2042, 0.25, 0.5412], ["P", "8d", 0.2479, 0.0517, 0.3506], ["O", "4c", 0.0966, 0.25, 0.6237], ["O", "4c", 0.293, 0.25, 0.3159], ["O", "4c", 0.3553, 0.25, 0.5681], ["O", "8d", 0.121, 0.049, 0.8679], ["O", "8d", 0.1431, 0.5143, 0.2744], ["O", "8d", 0.1735, 0.0852, 0.4624]], "relaxed_in": "r²SCAN", "starting_structure": "a measured one from the Crystallography Open Database"}, "values": {"host_band_gap_eV": 6.42, "stable_charges": [1, -1], "transition_levels": [{"charges": "+1/-1", "above_valence_band_eV": 3.7, "below_conduction_band_eV": 2.72}]}, "ground_state": {"method": "r²SCAN", "program": "our DFT code", "energy_above_hull_meV_per_atom": 0, "magnetic_order": "none"}, "notes_on_the_results": {"notes": ["Charges from +1 to −1 were calculated, in a supercell of 112 atoms whose images lie 12.2 Å apart. There, at one mean-value k-point, away from Γ, VASP relaxed 13 defect structures with PBEsol, and then, with r²SCAN, the best at each charge that the defect held. A relaxation stops, often at its first step in the second functional, once it is predicted to gain under 4 meV more in the first or 8 meV in the second, and that gain is counted. One that runs out of steps may have up to 50 meV left. The size correction (after Kumagai and Oba) uses a static permittivity of 5.2 to 6.8 by axis. Of three sites it is on the one that is lowest at a charge of +1, by 0.01 and 1.13 eV in PBEsol. Its other charges were started only there, and on another site its levels may differ. Of the six sites that O has, only three were calculated.", "VASP then ran HSE06 on three of the defect's structures and on the perfect cell, with the atoms held. Those are the states that were stable in r²SCAN or might become so, and the hybrid hasn't tested any other charge. The valence-band top is the perfect cell's highest level, moved by r²SCAN's step from its k-point to the true top, and the gap of 6.4 eV is HSE06's by our DFT code.", "As the Fermi level rises through the gap, the defect's charge goes from +1 to −1. (+1/−1) lies 3.70 eV above the valence-band top and 2.72 eV below the conduction-band bottom. It takes more than one electron at once (negative U), and there the charge 0 lies 0.77 eV higher.", "Counting from the valence-band top, the study from r²SCAN's energies, in the same gap, has (+1/−1) at 3.63 eV.", "At a charge of +1, it has 1 P at 2.01 Å and 1 Cd at 2.71 Å, where O had 1 P at 1.49 Å and 1 Cd at 2.31 Å. At a charge of −1, it has 1 Cd at 2.42 Å and 1 Cs at 3.34 Å, where O had 1 P at 1.49 Å, 1 Cd at 2.31 Å and 1 Cs at 3.15 Å (of which 1 P is now 3.41 Å away), and lies 0.3 Å off the site, and one P atom has moved 2.1 Å away from the defect's site.", "HSE06 often makes so wide a gap too narrow, by a few tenths of an eV or, in the widest, by over 2 eV, so levels may lie further from one edge or both than is given, and one just inside the true gap may be missed."], "on_the_method": {"known_error": "Twenty donors' levels were 0.13 eV from measured ones on average, but the eight deeper than 0.1 eV were 0.3 off and the worst 1.2."}}, "run_times": {"this_property": ["Our DFT code, r²SCAN single point (56 atoms, 12 k-points): 29 s on 4 vCPUs (AMD EPYC).", "Our DFT code, HSE06 single point with band energies (56 atoms, 8 k-points, bands at 1 k-point): 3.2 min on 32 vCPUs (AMD EPYC).", "Our DFT code, r²SCAN single point with band energies (56 atoms, 24 k-points, bands at 4 k-points): 18 s on 16 vCPUs (AMD EPYC).", "Our DFT code, r²SCAN DFPT Γ-point phonons, permittivity and Born charges with their ground state (56 atoms, 12 k-points, further k-points of its own for the field's response): 4.2 min on 16 vCPUs (AMD EPYC).", "pydefect, finite-size charge corrections, 14 runs: 2 to 4 s each on 4 vCPUs, summing to 42 s.", "Its runs, timed or not, include those on the perfect crystal, and the semilocal search for the defect's structures."]}}